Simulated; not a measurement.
{"formula": "FeCo5Ge3", "space_group": "P6_3/mcm", "property": "orbital make-up of the electronic states", "method": {"name": "r²SCAN, with Löwdin's projections of the states", "program": "our DFT code", "known_error": "In our tests on 61 crystals, our DFT code and VASP agreed within 0.05 eV on a centre and 1 point on a share nine times in ten, but another choice of orbitals often changes a share by 10 to 60% of itself, and typically moves a centre by 0.1 eV, or by 0.3 for an early metal's d and 0.7 for a metal's p."}, "notes": ["Our DFT code projects the states on free atoms' orbitals, made orthogonal by Löwdin's method, and our own script averages over energy, so counts and shares are approximate.", "A shell's centre is the mean energy of the middle 80% of its filled states, over all its element's atoms, and its marks are the means around their 10% and 90% points. Its count includes its share of the bonds, so a formally empty shell has one too.", "Energies are from the Fermi level, and states are counted down to −12 eV, or −17 for Ge 4s and Ge 4p. A shell may have gaps between its marks, so its centre is a mean and needn't be a level. Weight in a distant band can pull a mark far out, and the centre too.", "Densities of states are of both spins, and are converged to about 5%, except beside narrow peaks and in dips. Those at the Fermi level are averaged over about 0.1 eV, so beside a steep edge they take in its tail.", "The rest of the states lies in shells that aren't named, such as most elements' outer s, or in no orbital, as between the atoms. Most metals' empty p shells aren't projected on, so their neighbours' counts and shares take in part of that weight.", "The remaining notes are on the crystal's structure and ground state.", "r²SCAN puts the magnetic metals Cr, Fe and Co too low in energy beside many of their compounds, so one that has been made can seem unstable, most of all where that element is among its competing phases.", "r²SCAN can give a metal moments that are too large, or that the real one lacks, and can choose the wrong order."], "caution": "The crystal's structure or ground state is in some doubt; see the notes after the results.", "values": {"filled_shells": {"Fe 3d": {"electrons_per_atom": 6.7, "centre_eV": -3.13, "lower_mark_eV": -5.1, "upper_mark_eV": -1.1}, "Co 3d": {"electrons_per_atom": 8.0, "centre_eV": -2.13, "lower_mark_eV": -4.4, "upper_mark_eV": -0.6}, "Ge 4s": {"electrons_per_atom": 1.4, "centre_eV": -10.04, "lower_mark_eV": -11.9, "upper_mark_eV": -5.4}, "Ge 4p": {"electrons_per_atom": 3.1, "centre_eV": -4.73, "lower_mark_eV": -7.6, "upper_mark_eV": -1.9}}, "states_at_the_fermi_level_per_eV_per_atom": 0.48, "mean_states_per_eV_per_atom_in_ranges_from_the_fermi_level": {"−1.5 to 0 eV": 1.23, "−0.3 to 0 eV": 0.51, "0 to 0.3 eV": 0.53, "0 to 1.5 eV": 0.63}, "shares_at_the_fermi_level_percent": {"Co 3d": 70, "Fe 3d": 13, "Ge 4p": 10, "Ge 4s": 1, "the rest": 6}, "states_at_the_fermi_level_per_eV_per_atom_of_its_element": {"Fe 3d": 0.54, "Co 3d": 0.6, "Ge 4s": 0.017, "Ge 4p": 0.14}}, "structure": {"cell": {"a": 6.984, "c": 4.962}, "sites": [["Fe", "2b", 0, 0, 0], ["Co", "4d", "1/3", "2/3", 0], ["Co", "6g", 0.3132, 0, 0.25], ["Ge", "6g", 0.6461, 0, 0.25]], "relaxed_in": "r²SCAN", "starting_structure": "a calculated one from the Alexandria database"}, "ground_state": {"method": "r²SCAN", "program": "our DFT code", "energy_above_hull_meV_per_atom": 145, "magnetic_order": "ferrimagnetic"}, "notes_on_the_results": {"notes": ["Within 1.5 eV of the Fermi level the density of states, per eV and atom and averaged over about 0.1 eV, is highest (1.70) at −1.40 eV. It stays above half of that from −2.78 to −0.33 eV, which reaches beyond those 1.5 eV. Within 1.5 eV of the Fermi level it is lowest (0.44) at −0.10 eV.", "The remaining notes are on the crystal's structure and ground state.", "In its magnetic order, a distortion shifts atoms by up to 0.04 Å, which is averaged out in the structure that is given."]}, "run_times": {"this_property": ["Our DFT code, r²SCAN single point with density of states (18 atoms, 252 k-points, 1,573-point k-mesh for the density of states, spin-polarised): 2.1 min on 16 vCPUs (AMD EPYC)."]}}